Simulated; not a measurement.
{"formula": "Ni4O(PO4)2", "space_group": "P2_1/c", "property": "orbital make-up of the electronic states", "method": {"name": "r²SCAN+U (U = 2.4 eV on Ni), with Löwdin's projections of the states", "program": "our DFT code", "known_error": "In our tests on eleven compounds of Cr to Ni, VASP's U, which acts on other orbitals than our DFT code's, gave the d states 1 to 9 points more of the valence edge, in one made the lowest empty state another band's, and moved the d states' centre up by up to 0.4 eV and the anion's p down by up to 0.6 in the five where those were compared, while another choice of orbitals often changes a share by 10 to 60% of itself."}, "notes": ["Our DFT code projects the states on free atoms' orbitals, made orthogonal by Löwdin's method, and our own script averages over energy, so counts and shares are approximate.", "A shell's centre is the mean energy of the middle 80% of its filled states, over all its element's atoms, and its marks are the means around their 10% and 90% points. Its count includes its share of the bonds, so a formally empty shell has one too.", "What a shell has below the lowest energy that is counted, as in the 2s bands of N, O and F, is left out, so its count can be short.", "Energies are from the valence-band top, and states are counted down to −12 eV. A shell may have gaps between its marks, so its centre is a mean and needn't be a level. Weight in a distant band can pull a mark far out, and the centre too.", "The U lowers the filled states of the shell that it acts on and raises the empty ones, so these figures depend on its size.", "The shares of the highest filled and the lowest empty state are means over any states that are degenerate with them. Those within 0.3 eV can differ, since a flatter band nearby can outweigh that state.", "The rest of the states lies in shells that aren't named, such as most elements' outer s, or in no orbital, as between the atoms. Most metals' empty p shells aren't projected on, so their neighbours' counts and shares take in part of that weight.", "The remaining notes are on the crystal's structure and ground state.", "In our tests on oxides of divalent Mn or Ni, the gap in r²SCAN with a U was mostly too narrow, by up to 1.8 eV.", "r²SCAN+U can choose the wrong magnetic order, or give one to a crystal that really has none."], "caution": "The crystal's structure or ground state is in some doubt; see the notes after the results.", "values": {"filled_shells": {"Ni 3d": {"electrons_per_atom": 8.2, "centre_eV": -2.87, "lower_mark_eV": -5.4, "upper_mark_eV": -1.1}, "P 3p": {"electrons_per_atom": 1.0, "centre_eV": -6.21, "lower_mark_eV": -7.4, "upper_mark_eV": -3.0}, "O 2p": {"electrons_per_atom": 5.1, "centre_eV": -3.83, "lower_mark_eV": -7.3, "upper_mark_eV": -1.0}}, "shares_within_0.3_eV_of_the_valence_band_top_percent": {"O 2p": 60, "Ni 3d": 36, "the rest": 3}, "shares_within_0.3_eV_of_the_conduction_band_bottom_percent": {"Ni 3d": 87, "O 2p": 9, "P 3p": 1, "the rest": 4}, "shares_of_the_highest_filled_state_percent": {"O 2p": 67, "Ni 3d": 31, "the rest": 2}, "shares_of_the_lowest_empty_state_percent": {"Ni 3d": 87, "O 2p": 8, "P 3p": 1, "the rest": 4}, "other_spins_edge_below_the_valence_band_top_eV": 0.11, "other_spins_edge_above_the_conduction_band_bottom_eV": 0.37, "top_and_bottom_have_opposite_spins": false}, "structure": {"cell": {"a": 6.451, "b": 11.007, "c": 9.197, "beta": 106.3}, "sites": [["Ni", "4e", 0.0476, 0.1331, 0.3174], ["Ni", "4e", 0.2692, 0.1209, 0.7518], ["Ni", "4e", 0.3182, 0.6001, 0.4614], ["Ni", "4e", 0.4368, 0.5903, 0.115], ["P", "4e", 0.2081, 0.1711, 0.0776], ["P", "4e", 0.2565, 0.6315, 0.8148], ["O", "4e", 0.0065, 0.103, 0.086], ["O", "4e", 0.0304, 0.6759, 0.7323], ["O", "4e", 0.1694, 0.1962, 0.526], ["O", "4e", 0.2432, 0.5597, 0.234], ["O", "4e", 0.2576, 0.5096, 0.9034], ["O", "4e", 0.3382, 0.1895, 0.248], ["O", "4e", 0.3384, 0.0951, 0.9902], ["O", "4e", 0.3643, 0.718, 0.9472], ["O", "4e", 0.3931, 0.6111, 0.7038]], "relaxed_in": "r²SCAN+U (U = 2.4 eV on Ni)", "starting_structure": "a calculated one from the Materials Project"}, "ground_state": {"method": "r²SCAN+U", "program": "our DFT code", "energy_above_hull_meV_per_atom": 38, "magnetic_order": "ferrimagnetic", "kind_of_order_is_decided_in_this_method": false}, "notes_on_the_results": {"notes": ["The remaining notes are on the crystal's structure and ground state.", "The magnetic order is undecided, since the lowest states are too close to rank with confidence.", "The gap depends on the order: in r²SCAN+U and on the same k-points, another state, with opposed spins and no net moment, has a gap that is 0.12 eV wider.", "The electrons with a U may settle in several states, and this is the lowest that a search found in this cell."]}, "run_times": {"this_property": ["Our DFT code, r²SCAN+U single point with density of states (60 atoms, 36 k-points, 315-point k-mesh for the density of states, spin-polarised): 11 min on 16 vCPUs (Intel Xeon)."]}}